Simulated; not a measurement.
{"material": "YIn₃ on AlN(000-1)", "family": "contacts to nitride semiconductors", "design": {"semiconductor": "AlN", "face": "(000-1)", "contact": "YIn3"}, "name": "YIn₃ on AlN(000-1)", "semiconductor": "AlN", "semiconductor_face": "(000-1)", "contact": "YIn3", "contact_structure": "relaxed from COD 1539399", "contact_space_group": "Pm-3m", "spin": "none, so any magnetic order is left out", "terminating_element": null, "segregated_element": null, "method": "Periodic cells of alternating semiconductor and contact, each with two interfaces and its own orientation of the contact, which takes the strain. The learned potential PET-MAD chose each cell's endings and arrangement. Our DFT code then relaxed all but the semiconductor's middle in r²SCAN (PAW, 480 eV). A barrier joins r²SCAN's Fermi level to the bulk's HSE06 band edges through the electrostatic potential in that middle, with spin–orbit coupling in the valence edge. It is the named face's, and the interface energy is the mean of that face's and the opposite one's. The interface energy is against the bulk semiconductor and the strained contact, whose strain energy is the learned potential's, at the chemical potentials given, which are in the middle of any range that is left free, and against the pure element for any added atoms. That with no reservoir has each cell at the potentials that favour it least, of those that the two crystals allow. A relaxation has settled once its forces are under 0.12 eV/Å and the next step promises under 0.03 eV, or once they are under 0.35 eV/Å and two steps have gained under 0.03 eV.", "check_against_measurements": {"summary": "This method failed its comparison with measurements on such contacts. Against published electron barriers of 13 contacts on GaN and AlN, it was 1.16 eV off (root mean square), though studies of n-type and p-type layers differ by more than that among themselves. Within one study, the difference between two contacts was 1.00 eV off, which is worse than the 0.42 eV of predicting none. AlGaN₂, BN, most compounds and interface energies are unchecked. That comparison came before the search was made to favour stoichiometric faces, and a rerun of most of its cases was still worse than predicting none. The calculated gaps of GaN and AlN are 3.15 and 5.61 eV, against a measured 3.43 (Liu et al., MRS Proceedings) and 6.02 (Physical Review B 82, 075208, 2010). So these values are this method's, and aren't known to be a real contact's.", "properties": {}}, "notes": ["with one cell, the barrier is that of the arrangement found, and another search could give a different one", "on this polar face the barrier is rough, as the potential's slope in the semiconductor's middle is followed in a straight line to the face", "every interface is clean and at 0 K; the search lets the outer 3 to 4 Å of each crystal mix, which for a reactive metal can take up most or all of the contact, as that may be only 11 Å thick", "the search is short and can miss the lowest arrangement, and the barriers have no image lowering or band bending", "the k-mesh is shifted to leave out the zone's centre, so states at a band's very edge aren't sampled; a negative barrier means that the Fermi level lies in the band, and its size is rough", "VASP supplied the band edges' small steps from the k-mesh to the true extrema, and the spin–orbit shift", "in choosing the cells, any more or less N than a stoichiometric face has was priced at whichever end of the semiconductor's range of chemical potentials favours it least", "the search could add or remove outer atoms, so the element that meets the contact needn't be the one that usually ends this face"], "electron_barrier_eV": 2.02, "hole_barrier_eV": 3.59, "hse06_band_gap_eV": 5.61, "interface_energy_J_per_m2": 1.5, "interface_energy_with_no_reservoir_J_per_m2": 1.94, "values_are": "means over the cells", "cells_without_a_result": 0, "barrier_standard_error_eV": 0.27, "barrier_standard_error_is": "from the 0.27 eV by which such a contact's cells usually scatter", "chemical_potentials_against_the_elements_eV": {"Al": -1.63, "N": -1.63, "Y": -1.08, "In": -0.36}, "cells": [{"contact_face": "(111)", "contact_strains_percent": [-4.8, -4.8], "area_angstrom2": 33.4, "formula": "Al36In16N36Y7", "electron_barrier_eV": 2.02, "hole_barrier_eV": 3.59, "interface_energy_J_per_m2": 1.5, "rough_electron_barrier_at_the_opposite_face_eV": 1.82, "k_mesh": [6, 6, 1], "largest_force_eV_per_angstrom": 0.106, "relaxation_settled": true, "thickest_mixed_layer_angstrom": 0.0, "contact_atoms": 23, "contact_atoms_over_3.6_angstrom_from_the_semiconductors": 16, "structure_from_the_learned_potential": {"lattice_angstrom": [[6.212, 0.0, 0.0], [3.106, 5.38, 0.0], [-1.395, 0.973, 39.008]], "species": ["In", "In", "In", "Y", "Y", "In", "In", "In", "Al", "Al", "Al", "Al", "N", "N", "N", "N", "Al", "Al", "Al", "Al", "N", "N", "N", "N", "Al", "Al", "Al", "Al", "N", "N", "N", "N", "Al", "Al", "Al", "Al", "N", "N", "N", "N", "Al", "Al", "Al", "Al", "N", "N", "N", "N", "Al", "Al", "Al", "Al", "N", "N", "N", "N", "Al", "Al", "Al", "Al", "N", "N", "N", "N", "Al", "Al", "Al", "Al", "N", "N", "N", "N", "Al", "Al", "Al", "Al", "N", "N", "N", "N", "Y", "In", "Y", "Y", "In", "In", "In", "In", "In", "Y", "In", "In", "In", "Y", "In"], "cartesian_positions_angstrom": [[3.056, 1.775, -15.713], [4.631, 4.44, -15.621], [6.153, 1.804, -15.614], [7.739, 4.476, -15.664], [1.561, 0.899, -13.059], [4.664, 0.894, -12.8], [6.237, 3.602, -12.782], [3.096, 3.6, -12.802], [7.766, 2.716, -10.271], [9.296, 5.364, -10.275], [6.237, 5.362, -10.267], [4.662, 2.689, -10.148], [1.554, 0.896, -9.779], [3.105, 3.587, -9.639], [4.661, 0.892, -9.639], [6.216, 3.586, -9.632], [1.553, 0.897, -7.766], [4.66, 0.893, -7.714], [3.104, 3.588, -7.714], [6.215, 3.588, -7.71], [0.011, 0.005, -7.186], [1.555, 2.678, -7.186], [3.097, 0.006, -7.186], [4.66, 2.689, -7.175], [0.006, 0.002, -5.258], [7.766, 2.684, -5.258], [6.208, 5.382, -5.258], [4.66, 2.689, -5.253], [4.659, 0.894, -4.698], [6.214, 3.587, -4.698], [1.553, 0.896, -4.689], [3.105, 3.587, -4.697], [4.659, 0.897, -2.781], [6.212, 3.586, -2.781], [1.553, 0.897, -2.781], [3.106, 3.586, -2.781], [0.0, 0.0, -2.193], [7.765, 2.69, -2.193], [6.212, 5.38, -2.193], [4.659, 2.69, -2.193], [0.0, 0.0, -0.294], [7.765, 2.69, -0.294], [6.212, 5.38, -0.294], [4.659, 2.69, -0.294], [4.659, 0.897, 0.294], [6.212, 3.586, 0.294], [1.553, 0.897, 0.294], [3.106, 3.586, 0.294], [4.659, 0.897, 2.193], [6.212, 3.586, 2.193], [1.553, 0.897, 2.193], [3.106, 3.586, 2.193], [0.0, 0.0, 2.781], [7.765, 2.69, 2.781], [6.212, 5.38, 2.781], [4.659, 2.69, 2.781], [-0.0, 0.0, 4.67], [7.766, 2.69, 4.669], [6.214, 5.38, 4.671], [4.66, 2.689, 4.671], [4.66, 0.896, 5.289], [6.212, 3.586, 5.281], [1.553, 0.896, 5.281], [3.106, 3.586, 5.282], [3.112, 3.59, 7.16], [1.551, 0.89, 7.159], [6.205, 3.588, 7.159], [4.66, 0.898, 7.175], [7.766, 2.69, 7.78], [3.112, 5.375, 7.791], [4.658, 2.697, 7.791], [6.206, 5.376, 7.783], [1.557, 2.69, 9.632], [6.192, 0.012, 9.672], [4.661, 2.666, 9.672], [3.128, 0.011, 9.656], [4.66, 0.898, 10.208], [3.108, 3.587, 10.4], [1.553, 0.894, 10.391], [6.212, 3.587, 10.391], [4.68, 4.496, 12.016], [4.471, 0.798, 12.456], [7.728, 2.676, 12.436], [3.311, 0.119, 15.23], [0.262, 0.212, 14.726], [4.968, 2.816, 14.734], [1.952, 2.923, 15.471], [3.223, 1.799, 17.989], [4.668, 4.483, 17.726], [6.313, 1.845, 17.817], [7.835, 4.576, 17.988], [6.346, 3.69, 20.56], [4.863, 1.012, 20.702], [3.25, 3.664, 20.633], [1.708, 0.959, 20.569]]}, "structure_relaxed_in_r2scan": {"lattice_angstrom": [[6.212, 0.0, 0.0], [3.106, 5.38, 0.0], [-1.428, 0.955, 39.11]], "species": ["In", "In", "In", "Y", "Y", "In", "In", "In", "Al", "Al", "Al", "Al", "N", "N", "N", "N", "Al", "Al", "Al", "Al", "N", "N", "N", "N", "Al", "Al", "Al", "Al", "N", "N", "N", "N", "Al", "Al", "Al", "Al", "N", "N", "N", "N", "Al", "Al", "Al", "Al", "N", "N", "N", "N", "Al", "Al", "Al", "Al", "N", "N", "N", "N", "Al", "Al", "Al", "Al", "N", "N", "N", "N", "Al", "Al", "Al", "Al", "N", "N", "N", "N", "Al", "Al", "Al", "Al", "N", "N", "N", "N", "Y", "In", "Y", "Y", "In", "In", "In", "In", "In", "Y", "In", "In", "In", "Y", "In"], "cartesian_positions_angstrom": [[3.075, 1.787, -15.774], [4.652, 4.466, -15.706], [6.186, 1.811, -15.704], [7.763, 4.492, -15.696], [1.561, 0.906, -13.096], [4.663, 0.915, -12.861], [6.23, 3.605, -12.84], [3.11, 3.597, -12.86], [7.762, 2.72, -10.31], [9.292, 5.364, -10.313], [6.235, 5.362, -10.311], [4.658, 2.688, -10.241], [1.551, 0.896, -9.757], [3.105, 3.585, -9.64], [4.658, 0.894, -9.641], [6.208, 3.584, -9.635], [1.551, 0.895, -7.794], [4.657, 0.894, -7.747], [3.104, 3.585, -7.747], [6.21, 3.585, -7.744], [0.006, 0.003, -7.173], [1.552, 2.68, -7.173], [3.097, 0.003, -7.173], [4.657, 2.688, -7.161], [0.003, 0.002, -5.269], [7.764, 2.684, -5.269], [6.207, 5.382, -5.269], [4.658, 2.689, -5.264], [4.658, 0.894, -4.683], [6.212, 3.586, -4.684], [1.552, 0.896, -4.677], [3.104, 3.586, -4.683], [4.659, 0.897, -2.781], [6.212, 3.586, -2.781], [1.553, 0.897, -2.781], [3.106, 3.586, -2.781], [0.0, 0.0, -2.193], [7.765, 2.69, -2.193], [6.212, 5.38, -2.193], [4.659, 2.69, -2.193], [0.0, 0.0, -0.294], [7.765, 2.69, -0.294], [6.212, 5.38, -0.294], [4.659, 2.69, -0.294], [4.659, 0.897, 0.294], [6.212, 3.586, 0.294], [1.553, 0.897, 0.294], [3.106, 3.586, 0.294], [4.659, 0.897, 2.193], [6.212, 3.586, 2.193], [1.553, 0.897, 2.193], [3.106, 3.586, 2.193], [0.0, 0.0, 2.781], [7.765, 2.69, 2.781], [6.212, 5.38, 2.781], [4.659, 2.69, 2.781], [-0.0, 0.002, 4.683], [7.766, 2.69, 4.68], [6.215, 5.381, 4.684], [4.66, 2.688, 4.683], [4.66, 0.898, 5.28], [6.214, 3.586, 5.268], [1.554, 0.898, 5.268], [3.107, 3.587, 5.268], [3.115, 3.592, 7.168], [1.554, 0.891, 7.168], [6.208, 3.59, 7.168], [4.662, 0.899, 7.192], [7.768, 2.691, 7.751], [3.116, 5.376, 7.761], [4.661, 2.7, 7.761], [6.207, 5.376, 7.756], [1.559, 2.692, 9.628], [6.195, 0.013, 9.675], [4.662, 2.669, 9.675], [3.13, 0.014, 9.66], [4.663, 0.899, 10.164], [3.112, 3.59, 10.343], [1.557, 0.897, 10.332], [6.215, 3.589, 10.332], [4.691, 4.502, 12.047], [4.514, 0.818, 12.449], [7.765, 2.695, 12.438], [3.315, 0.121, 15.26], [0.268, 0.209, 14.736], [4.971, 2.821, 14.742], [1.929, 2.908, 15.469], [3.191, 1.796, 18.008], [4.65, 4.475, 17.74], [6.274, 1.826, 17.845], [7.812, 4.552, 18.007], [6.322, 3.682, 20.602], [4.842, 1.0, 20.718], [3.225, 3.652, 20.665], [1.692, 0.942, 20.606]]}}], "notes_on_the_results": {"notes": ["the search could add or remove atoms at the chemical potentials given, as if from a reservoir, and the interface energy includes what that gained; had the two crystals been their only source, with pure elements left over, the same cells would give 1.94 J/m², or less if those elements reacted in turn"]}, "run_times": ["structure search with the learned potential PET-MAD (95 atoms): 384 s on 16 vCPUs (AMD EPYC).", "r²SCAN relaxation in our DFT code (95 atoms): 156 s on 16 vCPUs (Intel Xeon).", "r²SCAN single point in our DFT code (95 atoms): 241 s on 16 vCPUs (AMD EPYC)."]}